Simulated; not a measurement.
{"formula": "In4AsP3", "space_group": "P-43m", "property": "a dopant's or impurity's charge states, levels and formation energy", "of": {"defect": "interstitial Mn"}, "series": ["Guests between the atoms in In4AsP3 (P-43m)", "Mn between the atoms in different crystals"], "results": {"r²SCAN+rVV10": {"method": {"name": "r²SCAN+rVV10 supercell at one k-point, searched from several starting structures in PBEsol, corrected for its size, and set against HSE06's band edges, with the energies of the states that are stable or nearly so from a larger supercell of 96 atoms at four k-points", "program": "VASP 6.6.1 for the supercells and the alignment of the band edges, and our DFT code for the host's permittivities, gap in HSE06 and competing phases, with our own scripts for the search, the relaxations and the size correction", "known_error": "As it's run here, against 10 measured levels of interstitials (all in Si or Ge), this method was 0.08 eV off on average, or 7% of the gap (18% at worst), where guessing mid-gap is 27% off. Any that it didn't find in the gap (2) count as at its edge. That passed our mark. The tests of the method as it's run here weren't blind: the calculation, and our rules for which values count, were refined after results on those cases had been seen, though nothing was fitted to them. Formation energies were checked only for 8 interstitial 3d metals in Si, and were 0.43 eV (16%) from measured ones on average, and mostly too low.", "formation_energies": "They are VASP's, all lowered by 0.03 eV, which is our DFT code's difference from it on single points at a charge of +2, each with its own elements. That is because VASP's PAW files here are lighter."}, "values": {"host_band_gap_in_HSE06_eV": 1.15, "stable_charges": [2, 1], "further_charges_may_be_stable": true, "transition_levels": [{"charges": "+2/+1", "above_valence_band_eV": null, "below_conduction_band_eV": null}], "formation_energy_with_fermi_level_at_valence_band_top_eV": {"+2": -0.09, "+1": null}, "formation_energy_with_fermi_level_in_mid_gap_eV": 1.06, "growth_for_these_energies": {"favours_the_defect": "most", "chemical_potentials_from_elements_at_0_K_eV": {"Mn": -0.64}, "in_equilibrium_with": ["elemental In", "solid InP from the Materials Project", "solid Mn₂P (structure by analogy)"]}, "unpaired_electrons": {"+2": 5}}, "bader_charges": {"method": "Bader's partition of r²SCAN+rVV10's density in our DFT code, on VASP's structures and spins, in units of e. They are usually much smaller than formal charges.", "by_the_cell's_charge": {"+2": {"guest": 0.97, "nearest_neighbours": [{"element": "As", "count": 1, "mean_charge": -0.95, "in_the_perfect_crystal": -0.85}, {"element": "P", "count": 3, "mean_charge": -1.07, "in_the_perfect_crystal": -0.96}]}}}, "second_code": {"method": "Our DFT code repeated the stable states in r²SCAN+rVV10 as single points on VASP's structures and spins, with its own PAW files and its own energies of the elements. It then searched each for a lower electronic state, with the spin free and the atoms held. The structures, the band edges, any change in a larger supercell and any hydrogen-like estimate are taken from the first calculation, so those aren't checked.", "formation_energy_from_the_elements_in_mid_gap": {"VASP_eV": 0.44, "dft_eV": 0.42, "difference_as_percent": -6.1}, "search_by_charge": {"+2": "It found no state more than 0.05 eV lower."}}}, "HSE06": {"method": {"name": "HSE06 supercell at one k-point, with the atoms relaxed from where r²SCAN+rVV10 left them after a search in PBEsol, and corrected for its size, with r²SCAN+rVV10's changes of energy in a larger supercell of 96 atoms at four k-points", "program": "Our DFT code, after the semilocal runs in VASP 6.6.1, with our own scripts for the search, the relaxations and the size correction", "known_error": "As it's run here, against 9 measured levels of interstitials (all in Si or Ge), this method was 0.13 eV off on average, or 12% of the gap (28% at worst), where guessing mid-gap is 26% off. Any that it didn't find in the gap (2) count as at its edge. That missed our pass mark, since it lacked over a fifth of the levels. It gave no value for 1 more. The tests of the method as it's run here weren't blind: the calculation, and our rules for which values count, were refined after results on those cases had been seen, though nothing was fitted to them."}, "values": {"host_band_gap_eV": 1.15, "stable_charges": null, "transition_levels": [{"charges": "+2/+1", "above_valence_band_eV": null, "below_conduction_band_eV": null}, {"charges": "+1/0", "above_valence_band_eV": null, "below_conduction_band_eV": null}]}}, "DD-RSH-CAM": {"method": {"name": "DD-RSH-CAM supercell at one k-point, with the atoms relaxed from where r²SCAN+rVV10 left them after a search in PBEsol, and corrected for its size, with r²SCAN+rVV10's changes of energy in a larger supercell of 96 atoms at four k-points", "program": "Our DFT code, after the semilocal runs in VASP 6.6.1, with our own scripts for the search, the relaxations and the size correction", "known_error": "As it's run here, against 9 measured levels of interstitials (all in Si or Ge), this method was 0.23 eV off on average, or 20% of the gap (54% at worst), and mostly too high, where guessing mid-gap is 26% off. Any that it didn't find in the gap (2) count as at its edge. That missed our pass mark, since it lacked over a fifth of the levels. It gave no value for 1 more. The tests of the method as it's run here weren't blind: the calculation, and our rules for which values count, were refined after results on those cases had been seen, though nothing was fitted to them."}, "values": {"host_band_gap_eV": 1.18, "stable_charges": null, "transition_levels": [{"charges": "+2/+1", "above_valence_band_eV": null, "below_conduction_band_eV": null}, {"charges": "+1/0", "above_valence_band_eV": null, "below_conduction_band_eV": null}]}}}, "agreement": "This defect has settled charges or levels only in r²SCAN+rVV10, so no other functional confirms them.", "formation_energy_from_the_elements_in_mid_gap": {"about": "The guest comes from its element at 0 K, and any atom that it replaces returns to its own, so no compound limits their chemical potentials. The Fermi level is in the middle of HSE06's gap, and each method has its own lowest charge there. The elements have r²SCAN's structures and magnetic orders in each method, but for weak moments and moves worth under 0.05 eV, and any change that r²SCAN found in a larger supercell is added in each. Unless it's noted otherwise, the r²SCAN and rev-vdW-DF2 values are VASP's, shifted by our DFT code's difference from it on single points in r²SCAN. The HSE06 value comes from the same code and supercells as its levels, with no dispersion forces. The rev-vdW-DF2 value comes from single points in VASP on r²SCAN's structures and spins, at each charge within 0.5 eV of the lowest in r²SCAN. HSE06's and rev-vdW-DF2's formation energies haven't been checked against measurements.", "r²SCAN+rVV10": {"program": "VASP, shifted towards our DFT code", "charge": 2, "energy_eV": 0.42}, "HSE06": {"no_value": "It isn't settled in this method."}, "rev-vdW-DF2": {"program": "VASP, shifted towards our DFT code", "charge": 2, "energy_eV": 1.09}, "agreement": {"on_the_sign": "they agree", "spread_eV": 0.67, "spread_as_percent_of_the_mean_size": 89}}, "explaining_quantities": {"about": "These are for the first supercell, and the charges that came out stable, except those whose energy is only an estimate. Each functional relaxes from the last one's structure, and stops once it's predicted to gain under 8 meV more (16 in r²SCAN, after its first step), so distances may be a few hundredths of an Å off its own minimum, or still the last one's. One k-point can split bonds that should be equal, by as much as 6% for a soft centre in a narrow gap, and so a splitting of that size doesn't show a real distortion. A guest's move off its site may be false too. Orbitals are Kohn–Sham ones at the supercell's one k-point, which misses the band edges, and count from that functional's own valence-band top with no correction for the cell's charge, so they aren't transition levels. The nearest atoms needn't all be bonded.", "host_band_edges_on_r²SCAN+rVV10's_structure_with_the_mean_potentials_aligned": {"r²SCAN+rVV10": {"valence_band_top_eV": 0.0, "conduction_band_bottom_eV": 0.81}, "HSE06": {"valence_band_top_eV": -0.21, "conduction_band_bottom_eV": 0.93}}, "host_static_permittivity_in_r²SCAN_principal_values": [13.2, 13.2, 13.2], "r²SCAN+rVV10": {"moments_and_shares": "within VASP's atomic spheres", "by_charge": {"+2": {"nearest_atoms_Å": {"P": [2.49, 2.5, 2.5], "As": [2.61], "In": [3.06, 3.07, 3.08]}, "largest_move_of_a_host_atom_Å": 0.16, "the_cell's_moment_μB": 5, "moment_on_the_guest_μB": 4.15, "highest_filled_orbital": {"eV": -0.58, "percent_on_the_guest": 9}, "lowest_empty_orbital": {"eV": 1.41, "percent_on_the_guest": 63}}}}, "HSE06": {"moments_and_shares": "Hirshfeld's and Voronoi's, in our DFT code", "by_charge": {"+2": {"is_settled": false, "nearest_atoms_Å": {"P": [2.51, 2.51, 2.52], "As": [2.61], "In": [3.07, 3.07, 3.08, 3.13, 3.13, 3.14]}, "largest_move_of_a_host_atom_Å": 0.16, "the_cell's_moment_μB": 5, "moment_on_the_guest_μB": 4.32, "highest_filled_orbital": {"eV": -0.66, "percent_on_the_guest": 2}, "lowest_empty_orbital": {"eV": 2.06, "percent_on_the_guest": 26}}}}, "DD-RSH-CAM": {"moments_and_shares": "Hirshfeld's and Voronoi's, in our DFT code", "by_charge": {"+2": {"is_settled": false, "nearest_atoms_Å": {"P": [2.53, 2.53, 2.53], "As": [2.63], "In": [3.08, 3.08, 3.09, 3.13, 3.13, 3.14]}, "largest_move_of_a_host_atom_Å": 0.16, "the_cell's_moment_μB": 5, "moment_on_the_guest_μB": 4.52, "highest_filled_orbital": {"eV": -0.68, "percent_on_the_guest": 1}, "lowest_empty_orbital": {"eV": 2.2, "percent_on_the_guest": 12}}}}}, "structure": {"host": {"relaxed_in": "r²SCAN+rVV10", "relaxed_by": "our DFT code", "cell": {"a": 5.934}, "sites": [["In", "4e", 0.2539, 0.2539, 0.2539], ["As", "1a", 0, 0, 0], ["P", "3c", 0, 0.5, 0.5]], "starting_structure": "an ordered model of a disordered alloy, made by putting other elements into a structure from the Materials Project or the Crystallography Open Database and relaxing it with the learned potential PET-OMat"}, "defect_in_r²SCAN+rVV10": {"supercell_vectors_Å": [[-5.934, -5.934, 5.934], [-5.934, 5.934, 5.934], [-5.934, 0.0, -11.868]], "the_16_nearest_atoms_from_the_guest_by_charge_Å": {"+2": [["P", 1.47, 1.43, 1.42], ["P", -1.43, 1.43, -1.47], ["P", -1.43, -1.47, 1.43], ["As", 1.51, -1.5, -1.5], ["In", 0.01, 3.06, -0.01], ["In", -0.01, 0.0, 3.07], ["In", -3.08, 0.0, 0.0], ["In", 0.01, -3.13, -0.01], ["In", 0.02, 0.0, -3.13], ["In", 3.14, 0.0, -0.01], ["P", -1.48, 4.47, 1.48], ["P", -4.47, 1.49, 1.48], ["P", -1.48, 1.49, 4.48], ["As", 1.53, -1.53, 4.45], ["As", -4.46, -1.53, -1.54], ["P", -1.47, -1.52, -4.49]]}}}, "notes": {"on all the methods": ["Charges from +7 to −3 were calculated, in a supercell of 48 atoms whose images lie 10.3 Å apart. There, at one mean-value k-point, away from Γ, VASP relaxed 123 defect structures with PBEsol, and then, with r²SCAN+rVV10, the best at each charge that the defect held. A relaxation stops, often at its first step in the second functional, once it is predicted to gain under 4 meV more in the first or 8 meV in the second (16 after its first step), and that gain is counted. One that runs out of steps may have up to 50 meV left. The size correction (after Kumagai and Oba) uses a static permittivity of 13.2. Of the structures in PBEsol, 48 began from random places, at charges of +2 and +1. An earlier best structure at each such charge was also relaxed further in PBEsol, towards a tolerance of 0.2 meV. Where PBEsol left other forms near the best there, the lowest few were relaxed in r²SCAN+rVV10 too. Last, three in PBEsol began from the best structure of a nearby charge. That stage found no clearly lower state that is counted.", "Only its likeliest places and some random ones were calculated, so a lower one may have been missed.", "A guest that takes a host atom's site, and leaves that atom between the others, can count as this defect too, but the search often misses such forms. The values aren't compared with those of the two as separate defects, which may cost less.", "Only the nearest neighbours are listed, so longer bonds may be left out.", "Every value leaves out spin–orbit coupling, which in r²SCAN+rVV10 narrows the host's gap by 0.05 eV (6%).", "The host was relaxed with its symmetry kept. On a coarser k-mesh that both codes took, VASP's gap with the supercell's PAW files differs from our DFT code's in HSE06 by −0.004 eV (−0.3%), and in DD-RSH-CAM by −0.033 eV (−2.8%).", "DD-RSH-CAM's share of exact exchange comes from the electronic permittivity in r²SCAN, and wasn't made self-consistent. Fitted to the screening in the random-phase approximation on r²SCAN's bands, its inverse range is 1.20 Å⁻¹.", "The search can still miss a lower structure. In 91 settled defects of a random sample, twelve further random starting structures at each charge that they held lowered the least energy at some Fermi level by over 0.1 eV in 11, in r²SCAN's first supercell. The median of those falls was 0.4 eV (17% of the gap), and the largest 1.9 eV. Counting unstable charges too, 27 of 424 states fell by over 0.1 eV. This record's search had one more round than was tested there, and how often that still misses a structure wasn't measured.", "To scale any error here, 0.1 eV is 8.7% of this crystal's gap in HSE06. The tests and other runs of ours that the methods' notes cite mostly used earlier builds of the programs."], "on r²SCAN+rVV10": ["Aligned by the mean electrostatic potential, HSE06's valence-band top lies 0.21 eV below r²SCAN+rVV10's, and its conduction-band bottom 0.12 eV above r²SCAN+rVV10's, whose gap is 0.81 eV with the supercell's settings. Unless it is said below, a deep level stays put while those edges move, so its depth changes by that edge's shift.", "With r²SCAN+rVV10, VASP also relaxed the states that are stable or nearly so in a larger supercell, of 96 atoms whose images lie 14.5 Å apart, and corrected them likewise. That changed their energies by −0.03 eV at +2 and −0.02 eV at +1. In that cell they and the perfect crystal were last relaxed with four k-points in place of one, which by itself changed their energies by up to 0.01 eV. The results include those changes, while the structures are the first cell's. Any other charge takes the change of the nearest one that was repeated. Counting from the valence-band top, the first cell alone gave (+2/+1) not settled; (+1/0) not settled.", "The level (+2/+1) isn't given: a further electron may well be held like the one before it, but this method can't show how deeply. It isn't known whether the defect can turn negative.", "At a charge of +2, with five unpaired electrons and 93% of the atoms' spin on one Mn, it has 3 P at 2.50 Å and 1 As at 2.61 Å.", "These energies put the crystal 4 meV per atom above its competing phases of other formulas, which is within the functional's error, so it is taken as level with them, which narrows the chemical potentials' range or fixes them. From its element at 0 K, whatever else that would form, it costs 0.64 eV less.", "Where Mn has a partly filled d or f shell, its levels are less sure, since r²SCAN misplaces such a shell.", "These further numbers aren't settled. By r²SCAN+rVV10's own states, at +7, +5, +4, +3, +2, +1, 0, −1, −2 and −3, (+2/+1) lies 0.14 eV inside the conduction band, and (+1/0) lies 0.62 eV inside the conduction band.", "Whether a charge more negative than +1 is stable isn't known, since that turns on an energy that this method can't give.", "These numbers aren't settled, and are only for information. With the Fermi level at the valence-band top, the formation energy came out at 1.03 eV or less at a charge of +1, 2.17 eV or less at 0, 5.00 eV at −1, 6.85 eV at −2 and 9.32 eV at −3. A bound isn't a run's energy, but that of the next charge with a weakly bound carrier added.", "With the Fermi level at the valence-band top, the formation energy is 7.33 eV at a charge of +7 and 4.73 eV at +5. By these runs those charges are never stable, and in a larger cell the defect may not keep them.", "With the Fermi level less than 0.04 eV above the valence-band top its energy is below zero, so it would form until it had pushed the Fermi level back.", "The chemical potentials rest on energies at 0 K in r²SCAN+rVV10, by our DFT code, of the elements, the host and any competing phases, each relaxed within its symmetry and searched for lower magnetic states in small cells. Those phases were picked from lists of known and predicted crystals by earlier calculations and learned potentials' estimates, so one may have been missed. Unmeasured cells that seem to be only the host with a little of the guest weren't counted."], "on HSE06": ["Our DFT code then relaxed the perfect cell and nine of the defect's structures in HSE06, on the same lattice but without dispersion forces. The perfect cell's atoms hardly moved. The valence-band top and the gap of 1.15 eV are HSE06's by our DFT code for the crystal's own cell, whose atoms were relaxed likewise, but on a k-mesh and with its symmetry kept. That hardly changed the gap.", "At each structure's end our DFT code searched for a lower electronic state, with the net spin free. The atoms were held in that search, so it can miss a state that is lower only once they have moved. At a charge of +5 it found a state 1.76 eV lower, with a net moment of 2.0 μB, which isn't counted, since a carrier is in a band or a wide orbital there, which gains too much by exchange with itself in so small a cell.", "With r²SCAN+rVV10, VASP also relaxed the states that are stable or nearly so in a larger supercell, of 96 atoms whose images lie 14.5 Å apart, and corrected them likewise. That changed their energies by −0.03 eV at +2 and −0.02 eV at +1. In that cell they and the perfect crystal were last relaxed with four k-points in place of one, which by itself changed their energies by up to 0.01 eV. HSE06 wasn't run in that cell, and its energies at those charges are given the same changes. Any other charge takes the change of the nearest one that was repeated.", "As the Fermi level rises through the gap, the defect's charge seems to go from +2 to +1, then 0. (+2/+1) isn't settled: at a charge of +1, a further electron may well be held like the one before it, but this method can't show by how much. (+1/0) isn't settled: at a charge of +1, a further electron may well be held like the one before it, but this method can't show by how much. It isn't known whether the defect can turn negative.", "Counting from the valence-band top, the study from r²SCAN+rVV10's energies, in the same gap, has (+2/+1) not settled; (+1/0) not settled. Not all of that study's levels are settled.", "At a charge of +2, with five unpaired electrons and 86% of the atoms' spin on one Mn, it has 3 P at 2.51 Å and 1 As at 2.61 Å.", "In HSE06 some of the charge is in a band at a charge of +7, so that state is left out.", "The defect's own relaxation in HSE06 gained 0.13 eV at +5, 0.01 eV at +2, 0.01 eV at +1, 0.03 eV at 0, 0.05 eV at −1, 0.03 eV at −2 and 0.05 eV at −3.", "Where Mn has a partly filled d or f shell, its levels are less sure, since its starting structures and spins come from semilocal functionals, and a hybrid too can misplace such a shell.", "These further numbers aren't settled. By HSE06's own states, at +7, +5, +2, +1, 0, −1, −2 and −3, (+2/+1) lies 0.32 eV inside the conduction band, and (+1/0) lies 0.88 eV inside the conduction band."], "on DD-RSH-CAM": ["Our DFT code then relaxed the perfect cell and nine of the defect's structures in DD-RSH-CAM, on the same lattice but without dispersion forces. The perfect cell's atoms hardly moved. The valence-band top and the gap of 1.18 eV are DD-RSH-CAM's by our DFT code for the crystal's own cell, whose atoms were relaxed likewise, but on a k-mesh and with its symmetry kept. That hardly changed the gap. DD-RSH-CAM's share of exact exchange falls from 100% at short range to 10% at long range, which is the inverse of the crystal's electronic permittivity, and is half way between at 0.4 Å.", "At each structure's end our DFT code searched for a lower electronic state, with the net spin free. The atoms were held in that search, so it can miss a state that is lower only once they have moved. At a charge of 0 the state that counts is that search's, with five unpaired electrons, and lies 0.10 eV below the state with three unpaired electrons from which the search began, which is part of its gain on relaxing.", "With r²SCAN+rVV10, VASP also relaxed the states that are stable or nearly so in a larger supercell, of 96 atoms whose images lie 14.5 Å apart, and corrected them likewise. That changed their energies by −0.03 eV at +2 and −0.02 eV at +1. In that cell they and the perfect crystal were last relaxed with four k-points in place of one, which by itself changed their energies by up to 0.01 eV. DD-RSH-CAM wasn't run in that cell, and its energies at those charges are given the same changes. Any other charge takes the change of the nearest one that was repeated.", "As the Fermi level rises through the gap, the defect's charge seems to go from +2 to +1, then 0. (+2/+1) isn't settled: at a charge of +1, a further electron may well be held like the one before it, but this method can't show by how much. (+1/0) isn't settled: at a charge of +1, a further electron may well be held like the one before it, but this method can't show by how much. It isn't known whether the defect can turn negative.", "Counting from the valence-band top, the study from r²SCAN+rVV10's energies, in HSE06's gap of 1.1 eV, has (+2/+1) not settled; (+1/0) not settled. Not all of that study's levels are settled.", "At a charge of +2, with five unpaired electrons and 90% of the atoms' spin on one Mn, it has 3 P at 2.53 Å, 1 As at 2.63 Å and 3 In at 3.08 Å.", "In DD-RSH-CAM some of the charge is in a band at a charge of +7 and +5, so those are left out.", "The defect's own relaxation in DD-RSH-CAM gained 0.03 eV at +2, 0.10 eV at +1, 0.31 eV at 0, 0.22 eV at −1, 0.20 eV at −2 and 0.14 eV at −3.", "Where Mn has a partly filled d or f shell, its levels are less sure, since its starting structures and spins come from semilocal functionals, and a hybrid too can misplace such a shell.", "These further numbers aren't settled. By DD-RSH-CAM's own states, at +7, +5, +2, +1, 0, −1, −2 and −3, (+2/+1) lies 0.55 eV inside the conduction band, and (+1/0) lies 0.80 eV inside the conduction band. The energy of so spread an electron depends on the cell. At its one k-point, the perfect crystal's lowest empty level lies 1.43 eV above the conduction-band bottom, and the electron gains up to 0.17 eV by exchange with itself."]}, "run_times": ["HSE06 single point, with a search for lower states, in our DFT code (48 atoms): 433 s on 8 vCPUs (Intel Xeon).", "HSE06 relaxation, with a search for lower states, in our DFT code, 11 runs (48 to 49 atoms): 207 to 2,560 s each on 8 vCPUs (AMD EPYC, Intel Xeon).", "HSE06 band edges of the host in our DFT code, 2 runs (8 atoms): 9 to 12 s each on 16 vCPUs (AMD EPYC, Intel Xeon).", "HSE06 relaxation of the host's own cell in our DFT code (8 atoms): 31 s on 8 vCPUs (Intel Xeon).", "DD-RSH-CAM single point, with a search for lower states, in our DFT code (48 atoms): 633 s on 8 vCPUs (Intel Xeon).", "DD-RSH-CAM relaxation, with a search for lower states, in our DFT code, 10 runs (48 to 49 atoms): 273 to 6,141 s each on 8 vCPUs (AMD EPYC, Intel Xeon).", "DD-RSH-CAM band edges of the host in our DFT code, 2 runs (8 atoms): 8 to 16 s each on 16 vCPUs (AMD EPYC, Intel Xeon).", "DD-RSH-CAM relaxation of the host's own cell in our DFT code (8 atoms): 18 s on 8 vCPUs (AMD EPYC).", "HSE06 single point of a reference in our DFT code (29 atoms): 716 s on 8 vCPUs (AMD EPYC).", "r²SCAN+rVV10 single point, with a search for lower states, in our DFT code, 2 runs (48 to 49 atoms): 37 to 82 s each on 8 vCPUs (AMD EPYC, Intel Xeon).", "r²SCAN+rVV10 single point of a reference in our DFT code (29 atoms): 79 s on 8 vCPUs (AMD EPYC)."]}